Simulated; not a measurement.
{"material": "amorphous Zn₅₇In₂₉Mg₈Ga₆ oxide", "family": "amorphous oxide semiconductors", "design": {"base": "Zn", "second": "Ga", "second_percent": 6, "third": "In", "third_percent": 29, "fourth": "Mg", "fourth_percent": 8}, "nominal_atomic_percent": {"Ga": 2.76, "In": 13.33, "Mg": 3.68, "O": 54.02, "Zn": 26.21}, "method": "The learned potential PET-MAD-S 1.6 cooled 6 melts of about 99 atoms (starting temperature 2900 to 3200 K) at 63 to 70 K/ps, with its pressure corrected to DFT's, to 45% of their starting temperature, and then to 300 K in a few ps. r²SCAN+rVV10 then relaxed each glass's atoms and volume at 0 K. Springs kept the hot anions from pairing. So fast a quench leaves more disorder than a real glass has, and the composition may really crystallise or unmix. VASP then calculated the cells in r²SCAN+rVV10 at one k-point, without spin. A cell counts as relaxed if no force is over 0.15 eV/Å. A learned potential proposes how the ions follow a strain or a field, and directions in which it slides are pinned. That can leave one cell's modulus a fifth too high. The moduli are Voigt's averages, an upper bound. Neighbours are counted within 1.32 times the cation's usual distance to its three nearest anions, and their means are over the cations. The mean bond length averages each kind of bond's median. The formation energy is from the elements' crystals and molecules, whose runs had their own cutoff and k-meshes, with no correction. The electrons' responses are plain r²SCAN's. ε∞ is from our DFT code, by perturbation theory on a 3×3×3 mesh, with the cells as VASP had relaxed them. The ions' part of κ is VASP's, with Born charges from a finite field at one k-point. The spectrum is VASP's, of independent electrons on a 3×3×3 mesh, with the empty bands raised by HSE06's shift. Tauc's line is fitted where α is 30,000 to 200,000 per cm, and no gap is given where it ends well below the cells' lowest transitions. The index is at 633 nm, from our DFT code's ε∞, with that spectrum's dispersion.", "check_against_measurements": {"summary": "Against measurements on dense films and bulk glasses of oxides and oxynitrides, this method's mean error, and its root-mean-square error in a change, were: density 1% low and 5% (45 cases); Young's modulus 18% low and 21% (29 cases); index 1% high and 3% (34 cases); dielectric constant κ 3% low and 37% (76 cases); Tauc gap 13% low and 23% (31 cases, and 1 with no value). Over amorphous materials of all sorts, they were 1% high and 2% for 50 bond lengths, and 1% high and 13% for 53 coordination numbers. No formation energy or thermal conductivity was compared. Those cases had ε∞ from VASP's finite field at one k-point, so the index and κ with our DFT code's ε∞ haven't been compared with measurements.", "properties": {"density": {"bar": "met", "least_change_taken_as_resolved": "12%"}, "Young's modulus": {"bar": "missed, with an error in a change of 21% (23% among films), against a bar of 11% and 64% for predicting no change", "least_change_taken_as_resolved": "26%"}, "refractive index": {"bar": "missed, with an error in a change of 4.1% among films, against a bar of 3.5% and 19% for predicting no change", "least_change_taken_as_resolved": "7%"}, "dielectric constant κ": {"bar": "missed, with an error in a change of 37% (45% among films), against a bar of 15% and 90% for predicting no change", "least_change_taken_as_resolved": "57%"}, "mean bond length": {"bar": "missed, with an error in a change of 2.7% among films, against a bar of 2% and 22% for predicting no change", "least_change_taken_as_resolved": "4%"}, "mean coordination number": {"bar": "missed, with an error in a change of 13% (15% among films), against a bar of 10% and 69% for predicting no change", "least_change_taken_as_resolved": "17%"}}}, "density_g_per_cm3": {"mean": 5.862, "standard_error": 0.043, "cells": 6}, "youngs_modulus_gpa": {"mean": 104.028, "standard_error": 1.365, "cells": 6}, "refractive_index": {"mean": 2.152, "standard_error": 0.023, "cells": 4}, "static_dielectric_constant": {"mean": 13.162, "standard_error": 0.238, "cells": 4}, "mean_coordination": {"mean": 4.646, "standard_error": 0.018, "cells": 6}, "mean_bond_length_angstrom": {"mean": 2.042, "standard_error": 0.003, "cells": 6}, "formation_energy_ev_per_atom": {"mean": -1.74, "standard_error": 0.01, "cells": 6}, "reuss_lower_bound_on_youngs_modulus_gpa": 96.331, "neighbours": {"Ga": {"O": {"number": 4.294, "median_distance_angstrom": 1.876}}, "In": {"O": {"number": 5.506, "median_distance_angstrom": 2.158}}, "Mg": {"O": {"number": 4.818, "median_distance_angstrom": 2.028}}, "O": {"Ga": {"number": 0.227, "median_distance_angstrom": 1.876}, "In": {"number": 1.351, "median_distance_angstrom": 2.158}, "Mg": {"number": 0.329, "median_distance_angstrom": 2.028}, "Zn": {"number": 2.047, "median_distance_angstrom": 1.987}}, "Zn": {"O": {"number": 4.224, "median_distance_angstrom": 1.987}}}, "notes_on_the_results": {"remarks": ["HSE06's highest filled and lowest empty levels at Γ, which may be a defect's, lie 2.37, 2.43, 1.58, 2.10 eV apart in the cells. It puts the six levels on each side of the gap 1.20 eV further apart, on average, than r²SCAN does.", "No Tauc gap is given, since the fitted line ends below the cells' lowest transitions.", "The cells' own indices are 2.103, 2.127, 2.208, 2.169, and those cells' mean density is 5.874 g/cm³."]}, "run_times": ["r²SCAN response to a field in our DFT code, 4 runs (98 to 100 atoms): 27 to 28 s each on one H100."]}